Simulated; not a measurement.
{"formula": "Y3Ni3Ir", "space_group": "Cmcm", "property": "plasma frequency and Fermi velocity", "method": {"name": "r²SCAN", "program": "The DFT code and BoltzTraP2 26.3.1", "known_error": "In our tests on 28 metals, its plasma frequencies missed the measured ones by 13% in the median and were mostly too high, most of all in the magnets Fe and FeSn, at 1.7 and 2.6 times the measured."}, "notes": ["BoltzTraP2 interpolated the bands from 969 irreducible k-points. The sums over the Fermi surface are at 300 K, without spin–orbit coupling. The plasma frequency is Drude's, unscreened. All electrons are taken to have one mean free path λ, which isn't calculated. Correlations that make electrons heavier are left out."], "structure": {"cell": {"a": 4.224, "b": 9.614, "c": 12.836}, "sites": [["Y", "4c", 0, 0.0107, 0.25], ["Y", "8f", 0, 0.2794, 0.6011], ["Ni", "4c", 0, 0.3081, 0.25], ["Ni", "8f", 0, 0.4307, 0.0873], ["Ir", "4a", 0, 0, 0]], "relaxed_in": "r²SCAN", "starting_structure": "a calculated one from the Alexandria database"}, "values": {"plasma_frequency_eV": 2.54, "rms_fermi_velocity_1e5_m_per_s": 2.81, "resistivity_times_mean_free_path_1e-16_ohm_m2": 23.1, "lowest_plasma_frequency_eV": 1.82, "highest_plasma_frequency_eV": 3.35, "resistivity_times_mean_free_path_along_best_axis_1e-16_ohm_m2": 14.5, "resistivity_times_mean_free_path_along_worst_axis_1e-16_ohm_m2": 37.5}, "ground_state": {"method": "r²SCAN", "program": "dft", "energy_above_hull_meV_per_atom": 57, "magnetic_order": "none"}, "notes_on_the_results": {"notes": ["The plasma frequency is 3.35 eV along a, 2.18 along c and 1.82 along b, with a root mean square of 2.54. On their own k-mesh, these sums have 0.58 states per eV and atom at the Fermi level.", "The resistivity times λ is 14.5 × 10⁻¹⁶ Ω m² along a, 29.1 along c and 37.5 along b, with a harmonic mean of 23.1."]}, "run_times": {"this_property": ["r²SCAN single point with band energies, 8 runs (14 atoms, 160 k-points): from 12 s (bands at 176 k-points) to 37 s (bands at 320 k-points) on 16 vCPUs, summing to 2.7 min.", "BoltzTraP2, band interpolation and Boltzmann transport, 4 runs (14 atoms, 8 bands): from 3 s (60 irreducible k-points) to 8 s (969 irreducible k-points) on 4 vCPUs (Intel Xeon), summing to 17 s.", "Together these used 44 vCPU-minutes."]}}